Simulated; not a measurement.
{"formula": "AgCuScF6", "space_group": "C2/c", "property": "orbital make-up of the electronic states", "method": {"name": "r²SCAN+U (U = 3 eV on Cu), with Löwdin's projections of the states", "program": "our DFT code", "known_error": "In our tests on eleven compounds of Cr to Ni, VASP's U, which acts on other orbitals than our DFT code's, gave the d states 1 to 9 points more of the valence edge, in one made the lowest empty state another band's, and moved the d states' centre up by up to 0.4 eV and the anion's p down by up to 0.6 in the five where those were compared, while another choice of orbitals often changes a share by 10 to 60% of itself."}, "notes": ["Our DFT code projects the states on free atoms' orbitals, made orthogonal by Löwdin's method, and our own script averages over energy, so counts and shares are approximate.", "A shell's centre is the mean energy of the middle 80% of its filled states, over all its element's atoms, and its marks are the means around their 10% and 90% points. Its count includes its share of the bonds, so a formally empty shell has one too.", "What a shell has below the lowest energy that is counted, as in the 2s bands of N, O and F, is left out, so its count can be short.", "Energies are from the valence-band top, and states are counted down to −12 eV. A shell may have gaps between its marks, so its centre is a mean and needn't be a level. Weight in a distant band can pull a mark far out, and the centre too.", "The U lowers the filled states of the shell that it acts on and raises the empty ones, so these figures depend on its size.", "The shares of the highest filled and the lowest empty state are means over any states that are degenerate with them. Those within 0.3 eV can differ, since a flatter band nearby can outweigh that state.", "The rest of the states lies in shells that aren't named, such as most elements' outer s, or in no orbital, as between the atoms. Most metals' empty p shells aren't projected on, so their neighbours' counts and shares take in part of that weight.", "The d shell of Sc is wide enough to take in part of the neighbours' states, so its weight in the filled states can be too high.", "The remaining notes are on the crystal's structure and ground state.", "In our tests on five chlorides and bromides, the gap in r²SCAN with a U was up to 1.5 eV too narrow. We have tested no fluoride, whose gap may be several eV too narrow.", "r²SCAN+U can choose the wrong magnetic order, or give one to a crystal that really has none.", "Where Cu is beyond divalent, the gap and the moments can be false: r²SCAN with a U gave both to LaCuO₃, whose films are paramagnetic metals (Wang et al., arXiv:2504.07369, 2025).", "With a U, an order of the d orbitals can distort a crystal far more than it really does."], "caution": "The crystal's structure or ground state is in some doubt; see the notes after the results.", "values": {"filled_shells": {"Ag 4d": {"electrons_per_atom": 9.9, "centre_eV": -0.71, "lower_mark_eV": -1.9, "upper_mark_eV": -0.1}, "Cu 3d": {"electrons_per_atom": 9.1, "centre_eV": -4.21, "lower_mark_eV": -6.6, "upper_mark_eV": -2.3}, "Sc 3d": {"electrons_per_atom": 1.0, "centre_eV": -4.92, "lower_mark_eV": -6.1, "upper_mark_eV": -3.2}, "F 2p": {"electrons_per_atom": 5.6, "centre_eV": -4.36, "lower_mark_eV": -5.9, "upper_mark_eV": -2.9}}, "shares_within_0.3_eV_of_the_valence_band_top_percent": {"Ag 4d": 82, "F 2p": 14, "Cu 3d": 1, "Sc 3d": 1, "the rest": 2}, "shares_within_0.3_eV_of_the_conduction_band_bottom_percent": {"Cu 3d": 78, "F 2p": 18, "Ag 4d": 1, "Sc 3d": 1, "the rest": 3}, "shares_of_the_highest_filled_state_percent": {"Ag 4d": 80, "F 2p": 18, "the rest": 1}, "shares_of_the_lowest_empty_state_percent": {"Cu 3d": 78, "F 2p": 16, "Sc 3d": 1, "Ag 4d": 1, "the rest": 3}, "other_spins_edge_below_the_valence_band_top_eV": 0.02, "other_spins_edge_above_the_conduction_band_bottom_eV": 1.79, "top_and_bottom_have_opposite_spins": true}, "structure": {"cell": {"a": 5.584, "b": 9.162, "c": 10.094, "beta": 91.2}, "sites": [["Ag", "4a", 0, 0, 0], ["Cu", "4e", 0, 0.3329, 0.25], ["Sc", "4e", 0, 0.6706, 0.25], ["F", "8f", 0.128, 0.4924, 0.3548], ["F", "8f", 0.1615, 0.1872, 0.868], ["F", "8f", 0.1825, 0.1864, 0.3473]], "relaxed_in": "r²SCAN+U (U = 3 eV on Cu)", "starting_structure": "a calculated one from the Alexandria database"}, "ground_state": {"method": "r²SCAN+U", "program": "our DFT code", "energy_above_hull_meV_per_atom": 56, "magnetic_order": "ferromagnetic", "kind_of_order_is_decided_in_this_method": false}, "notes_on_the_results": {"notes": ["The remaining notes are on the crystal's structure and ground state.", "The crystal's relaxation began in space group P-31c with 18 atoms in the primitive cell, and didn't keep that symmetry.", "The magnetic order is undecided, since the lowest states are too close to rank with confidence.", "The electrons with a U may settle in several states, and this is the lowest that a search found in this cell."]}, "run_times": {"this_property": ["Our DFT code, r²SCAN+U single point with density of states (18 atoms, 108 k-points, 864-point k-mesh for the density of states, spin-polarised): 79 s on 16 vCPUs (AMD EPYC)."]}}